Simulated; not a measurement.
{"formula": "MgCr2O6", "space_group": "C2/m", "property": "band gap", "method": {"name": "HSE06, without phonons or spin–orbit coupling", "program": "dft", "known_error": "In our tests on 44 magnetic insulators of 3d metals, HSE06 missed the measured gap, mostly an edge of absorption, by 0.7 eV on average, and was usually too wide."}, "notes": ["Whether the gap is direct is judged in the zone of the magnetic cell, which is twice as large as the crystal's primitive cell and folds its bands.", "Excitations within a partly filled d shell can absorb light far below this gap.", "The remaining notes are on the crystal's structure and ground state.", "r²SCAN+U can choose the wrong magnetic order, or give one to a crystal that really has none."], "caution": "The crystal's structure or ground state is in some doubt; see the notes after the results.", "values": {"band_gap_eV": 2.57, "gap_type": "indirect", "least_direct_gap_eV": 3.04, "sizes_of_the_largest_moments_within_atomic_spheres_μB": {"Cr": 0.82, "O": 0.12}}, "structure": {"cell": {"a": 9.791, "b": 3.559, "c": 6.594, "beta": 102.49}, "sites": [["Mg", "2a", 0, 0, 0], ["Cr", "4i", 0.2406, 0, 0.6782], ["O", "4i", 0.094, 0, 0.7468], ["O", "4i", 0.2298, 0, 0.3862], ["O", "4i", 0.3803, 0, 0.8815]], "relaxed_in": "r²SCAN+U (U = 1 eV on Cr)", "starting_structure": "a calculated one from the Alexandria database"}, "ground_state": {"method": "r²SCAN+U", "program": "dft", "energy_above_hull_meV_per_atom": 122, "band_gap_eV": 0.98, "magnetic_order": "antiferromagnetic", "kind_of_order_is_decided_in_this_method": false}, "notes_on_the_results": {"notes": ["The remaining notes are on the crystal's structure and ground state.", "Another structure of this formula, one from Alexandria in space group Amm2, lies 38 meV per atom below the crystal.", "The magnetic order is undecided, since the lowest states are too close to rank with confidence.", "The gap depends on the order: in r²SCAN+U and on the same k-points, another state, with a net moment of 2.0 μB per formula unit, has a gap that is 0.09 eV narrower."]}, "run_times": {"this_property": ["HSE06 single point with band energies (18 atoms, 36 k-points, bands at 5 k-points, spin-polarised): 35 s on 16 vCPUs (AMD EPYC)."]}}